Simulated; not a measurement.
{"formula": "Ni2SeS", "space_group": "P3m1", "property": "magnetic ground state among collinear orders", "method": {"name": "r²SCAN", "program": "dft", "known_error": "On metals of V to Ni other than oxides and halides in our tests, it told rightly whether a magnet has a net moment or is an antiferromagnet in 82 of 96, made strong magnets' net moments 14% too large on average, and gave moments to 13 of 22 that have no magnetic order. Its competing phases and elements may have used any of our builds. Put on one zero, their energies agreed within 0.13 meV per atom in nine of ten, but about one magnetic run in fifty ended in another state."}, "notes": ["The moments are spins alone, and a site's is that within a sphere whose radius is about 0.4 of its atom's shortest bond.", "A label such as Ni1 counts that element's sites, in the structure's order.", "Plain r²SCAN's moments in the antiferromagnetic metals that we tested were about right where the measured ones are large, but 1 to 2 μB too high where those are about 2 μB or less. Plain r²SCAN also gives moments, small or large, to many metals that have no magnetic order.", "Without a U, r²SCAN can turn an insulating sulfide or selenide with moments into a metal, as r²SCAN did GaV₄S₈ in our tests, though most such metals had no gap in HSE06 either."], "caution": "Some of these results are doubtful; see the notes after them.", "values": {"magnetic_order": "antiferromagnetic", "kind_of_order_is_decided_in_this_method": true, "net_moment_μB_per_formula_unit": 0.0, "site_moments_μB": {"Ni1": [0.57, -0.57], "Ni2": [0.62, -0.62], "Se": [0.04, -0.04], "S": [0.08, -0.08]}, "list_of_orders": [{"order": "the ground state's order (spins opposed in none of the Ni1–Ni2 pairs at 3.39 Å and all at 3.90 Å)", "energy_meV_per_magnetic_atom": -7.3}, {"order": "spins opposed in all of the Ni1–Ni2 pairs at 3.39 Å and all at 3.90 Å (0.4 μB on Ni)", "energy_meV_per_magnetic_atom": 0}, {"order": "spins opposed in 2/3 of the Ni1–Ni2 pairs at 3.39 Å and 2/3 at 3.90 Å (0.4 μB on Ni)", "energy_meV_per_magnetic_atom": 0.3}, {"order": "no moments", "energy_meV_per_magnetic_atom": 2.1}]}, "structure": {"cell": {"a": 3.642, "c": 5.998}, "sites": [["Ni", "1a", 0, 0, 0], ["Ni", "1b", "1/3", "2/3", 0.4473], ["Se", "1a", 0, 0, 0.6123], ["S", "1b", "1/3", "2/3", 0.0874]], "relaxed_in": "r²SCAN", "starting_structure": "a calculated one from the Alexandria database"}, "ground_state": {"method": "r²SCAN", "program": "dft", "energy_above_hull_meV_per_atom": 110}, "notes_on_the_results": {"notes": ["By their coarse meshes of k-points, the list's energies can be several meV off.", "Spins are parallel out to 3.64 Å, and opposed in all of the Ni1–Ni2 pairs at 3.93 Å and in none at 4.99 Å. The spins form (001) layers 2.7 to 3.3 Å apart, two up and two down. DFT often gives a metal weak moments that the real one lacks, so this one's may not be real.", "This is the lowest state found from nine collinear starts. The list's distances and energies, per Ni, are from rougher runs with fewer k-points, on the structure relaxed from parallel spins. With the two compared states relaxed and with the full k-points, this state lies 7.5 meV per Ni below the state that parallel spins led to. Some spins of a parallel start turned over by themselves, so there is no relaxed parallel state to compare with. The list leaves out further states, from +2.5 up."]}}